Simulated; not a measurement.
{"material": "amorphous SiO₂/largely crystalline HfO₂ with an oxide layer of 75% Sn and 25% W", "family": "dipole layers between amorphous silica and largely crystalline hafnia", "design": {"dopant": "Sn", "codopant": "W", "share": 25}, "added_cations_1e14_per_cm2": {"Sn": 5.44, "W": 1.81}, "method": "Learned potentials made this structure. NEP89 quenched the two films, and PET-MAD relaxed them, and then, with every mass set to 25 u, melted the middle of the stack at 5000 K, held it at 3200 K for 4.5 ps, cooled it to 1400 K in 9 ps and then to 100 K, and relaxed it. r²SCAN at 500 eV (PAW, Γ point, dipole correction) then relaxed it for up to 12 steps, towards 0.12 eV/Å. Atoms tagged 0 stayed where the potentials put them, and those tagged 2 moved as one body. The undoped stacks' and crystalline oxides' values were calculated beforehand in the DFT code, with the same PAW files. A threshold shift is the vacuum step of a blank, which is the same stack with a layer of HfO₂, less this stack's.", "check_against_measurements": "This method missed its check: for six elements, differences between mean shifts were 0.32 V off, where 0.25 was allowed and predicting no change gives 0.44. That supports a large change's direction, and not its size. The other quantities are unchecked. No measured shift was compared for Sn. No measured shift was compared for W.", "limits": "There is no silicon channel, gate metal or fixed charge, and the layer was put at the interface by hand. The potentials have no explicit long-range electrostatics. PET-MAD's energies favour large dipoles more than r²SCAN's do, so it probably exaggerates differences between layers. The slab's free faces can set its gap. The melt's height is fixed by an assumed volume for each oxide, which the added thickness mostly repeats.", "note": "This is one small glass. Its step scatters from glass to glass by 0.6 to 1.2 V, depending on the layer, so only the mean of many is a prediction. A state's shares are as the DFT code divides it among the atoms, and another division would give other shares.", "zero_of_the_shifts": "The blank only adds HfO₂ to HfO₂, which should shift nothing, yet its vacuum step lies 0.26 ± 0.05 V from that of the stack with no layer, for an unknown cause. So the zero of these shifts is unsure by about that much, and those from the blank were mostly more negative than the measured ones. This layer's mean shift is negative from the blank and positive from the stack with no layer, so the calculation doesn't show which way it moves a threshold.", "threshold_shift_of_all_cells_V": {"mean": -0.111, "standard_error": 0.076, "cells": 116, "mean_from_the_stack_with_no_layer": 0.153}, "r2SCAN": {"vacuum_step_hafnia_less_silica_eV": -1.033, "slab_gap_eV": 1.189, "highest_filled_state_shares": {"O": 0.96, "Si": 0.0, "Hf": 0.04, "Sn": 0.0, "W": 0.0}, "lowest_empty_state_shares": {"O": 0.55, "Si": 0.0, "Hf": 0.06, "Sn": 0.39, "W": 0.0}, "threshold_shift_V": -0.112, "largest_force_left_eV_per_angstrom": 0.496, "dopants": {"Sn": {"effective_coordination_number": 4.64, "oxygen_bond_angstrom": 2.019, "share_of_its_oxygens_on_Si": 0.54, "share_of_its_oxygens_on_Hf": 0.5}, "W": {"effective_coordination_number": 4.09, "oxygen_bond_angstrom": 1.809, "share_of_its_oxygens_on_Si": 0.0, "share_of_its_oxygens_on_Hf": 0.75}}, "Si_O_Si_bridges": 41, "oxygens_on_one_Si": 14, "O_O_bonds": 0}, "structure_from_the_learned_potentials": {"cell_angstrom": [10.5, 10.5, 30.0], "elements": "O O O O O O O O O Si O O Si Si O Si Si Si O O O O O O O Si O O O O O Si O O O O O O O O O O Si Si Si O Si O O O Si O O O Si Si O O Si Si Si O Si O Si Si O O Si O Si Si O Hf O O Hf Hf Hf O O Hf Hf O O O O Hf O O O O Hf Hf Hf Hf Hf O O O O Hf Hf O O O Hf O Hf O O O Hf Hf O O Hf O O Hf O Hf O O O Hf Hf O O O O O O Hf O O O O O O O O O O Sn W Sn W O O O Sn O O O O O O O O O O O O O O O Sn Sn Sn", "tags": "01101110110101000101001000100111001000011100110111111101000100000100111121112212122111121122111111222112222212221121222222121221111122122212111111111111111111111111111111", "positions_angstrom": [[2.528, 2.356, 7.972], [3.965, 3.834, 16.892], [6.288, 1.881, 10.841], [9.384, 2.866, 5.699], [9.432, 10.311, 11.035], [8.974, 6.416, 12.414], [4.01, 6.461, 16.037], [5.701, 1.542, 8.358], [2.38, 3.296, 12.416], [2.441, 8.731, 9.593], [9.777, 0.232, 5.969], [10.013, 7.862, 10.399], [1.121, 2.605, 8.746], [9.276, 6.426, 14.041], [4.651, 5.591, 5.43], [5.046, 5.304, 8.584], [5.757, 1.38, 6.745], [10.109, 9.408, 9.89], [10.267, 6.33, 7.785], [8.188, 1.617, 12.488], [6.161, 8.542, 8.087], [0.676, 4.146, 8.59], [0.878, 5.793, 11.477], [8.3, 8.687, 6.418], [2.06, 7.514, 8.57], [2.782, 2.344, 6.354], [2.827, 8.538, 11.17], [6.246, 7.569, 5.644], [6.214, 5.723, 7.552], [4.735, 9.532, 12.825], [1.193, 9.757, 9.631], [9.933, 6.384, 11.096], [2.756, 3.814, 5.666], [6.211, 10.37, 6.27], [6.794, 3.883, 12.403], [10.495, 1.789, 7.905], [9.468, 9.701, 8.424], [2.093, 6.323, 6.26], [4.251, 1.66, 6.132], [3.886, 9.192, 9.006], [1.266, 2.177, 10.29], [5.948, 8.681, 10.646], [6.706, 8.83, 6.59], [8.045, 3.649, 6.286], [3.083, 9.622, 12.366], [3.834, 2.346, 10.324], [3.29, 5.213, 6.248], [7.053, 9.911, 15.565], [9.418, 7.931, 14.508], [4.808, 6.662, 9.459], [2.56, 2.138, 11.298], [5.549, 4.025, 9.419], [3.02, 6.545, 13.384], [6.043, 7.214, 12.874], [1.117, 7.121, 7.299], [6.71, 2.258, 12.371], [1.428, 1.684, 5.705], [7.371, 4.934, 5.458], [9.78, 4.975, 8.551], [8.694, 0.083, 12.465], [6.162, 5.963, 5.947], [6.855, 2.518, 6.309], [9.676, 9.382, 6.853], [8.59, 4.231, 7.726], [10.389, 1.69, 6.273], [5.187, 8.248, 9.303], [3.717, 4.89, 7.778], [0.492, 8.458, 6.608], [6.077, 8.696, 12.242], [9.228, 5.39, 10.006], [5.317, 2.43, 9.692], [3.867, 4.854, 15.673], [3.548, 9.084, 24.57], [7.06, 0.521, 17.409], [9.873, 3.772, 17.157], [3.36, 1.072, 15.005], [1.799, 2.683, 24.14], [1.8, 7.932, 24.138], [10.092, 1.972, 17.829], [7.051, 6.643, 24.507], [5.735, 1.606, 13.478], [3.548, 5.268, 23.04], [5.299, 7.931, 24.139], [1.531, 5.277, 18.254], [2.995, 2.756, 19.687], [1.221, 2.093, 16.464], [6.985, 0.063, 20.973], [0.053, 0.019, 23.039], [5.89, 1.294, 19.069], [9.501, 9.081, 17.379], [0.047, 3.834, 24.564], [5.298, 9.399, 22.75], [1.675, 4.438, 20.002], [1.795, 1.047, 20.182], [4.857, 7.744, 17.677], [9.44, 9.637, 19.534], [4.585, 2.753, 18.417], [0.04, 5.306, 20.867], [0.05, 6.644, 24.506], [3.55, 1.394, 24.512], [1.8, 4.148, 22.748], [5.356, 9.861, 20.103], [1.089, 8.357, 17.739], [8.802, 9.402, 22.746], [1.801, 1.421, 22.558], [8.802, 6.673, 22.552], [8.799, 2.681, 24.133], [0.05, 9.086, 24.564], [5.246, 5.821, 20.286], [7.046, 3.832, 24.56], [5.296, 1.42, 22.552], [7.05, 1.392, 24.503], [8.917, 6.562, 20.419], [0.697, 5.1, 16.446], [5.299, 6.67, 22.555], [0.533, 2.651, 19.613], [5.298, 2.682, 24.134], [8.799, 4.151, 22.745], [8.805, 1.423, 22.55], [0.049, 5.267, 23.038], [1.802, 6.67, 22.555], [7.05, 0.016, 23.038], [8.136, 8.344, 20.14], [3.549, 3.835, 24.566], [4.982, 5.925, 18.377], [7.048, 5.268, 23.038], [3.549, 0.017, 23.044], [0.134, 0.028, 20.913], [8.563, 1.012, 18.913], [1.398, 7.149, 16.135], [3.406, 0.896, 17.871], [0.091, 7.907, 19.439], [1.802, 9.396, 22.746], [8.801, 7.934, 24.135], [5.619, 3.798, 19.711], [3.549, 6.643, 24.51], [0.05, 1.393, 24.51], [5.297, 4.149, 22.744], [7.157, 5.622, 20.983], [7.05, 9.084, 24.563], [7.031, 4.166, 16.757], [6.718, 7.067, 16.734], [6.003, 9.457, 18.148], [7.385, 9.565, 12.616], [5.297, 0.263, 14.869], [7.825, 5.695, 16.976], [7.198, 2.263, 20.54], [2.363, 0.738, 16.436], [2.731, 0.646, 11.939], [8.936, 0.994, 16.425], [2.994, 8.396, 18.114], [9.102, 9.654, 15.453], [9.534, 6.225, 16.467], [1.422, 9.736, 16.108], [4.886, 4.54, 14.46], [0.908, 0.188, 18.494], [3.384, 5.252, 20.868], [8.248, 5.722, 18.718], [4.329, 9.085, 15.714], [3.532, 0.048, 20.759], [2.302, 4.588, 15.133], [9.664, 10.43, 13.727], [5.662, 1.498, 16.474], [2.261, 9.215, 13.661], [7.915, 5.687, 14.649], [0.07, 5.404, 14.247], [5.088, 7.902, 19.918], [6.329, 5.391, 13.508], [1.778, 5.064, 13.102], [2.901, 7.817, 14.914]]}, "structure_after_r2SCAN": {"cell_angstrom": [10.5, 10.5, 30.0], "elements": "O O O O O O O O O Si O O Si Si O Si Si Si O O O O O O O Si O O O O O Si O O O O O O O O O O Si Si Si O Si O O O Si O O O Si Si O O Si Si Si O Si O Si Si O O Si O Si Si O Hf O O Hf Hf Hf O O Hf Hf O O O O Hf O O O O Hf Hf Hf Hf Hf O O O O Hf Hf O O O Hf O Hf O O O Hf Hf O O Hf O O Hf O Hf O O O Hf Hf O O O O O O Hf O O O O O O O O O O Sn W Sn W O O O Sn O O O O O O O O O O O O O O O Sn Sn Sn", "tags": "01101110110101000101001000100111001000011100110111111101000100000100111121112212122111121122111111222112222212221121222222121221111122122212111111111111111111111111111111", "positions_angstrom": [[2.528, 2.356, 7.972], [3.999, 3.813, 16.778], [6.322, 1.885, 10.838], [9.384, 2.866, 5.699], [9.507, 10.344, 11.025], [9.065, 6.434, 12.38], [4.274, 6.364, 15.884], [5.701, 1.542, 8.358], [2.487, 3.313, 12.302], [2.462, 8.732, 9.571], [9.777, 0.232, 5.969], [10.041, 7.89, 10.361], [1.121, 2.605, 8.746], [9.469, 6.462, 13.975], [4.651, 5.591, 5.43], [5.046, 5.304, 8.584], [5.757, 1.38, 6.745], [10.152, 9.436, 9.865], [10.267, 6.33, 7.785], [8.241, 1.623, 12.494], [6.161, 8.542, 8.087], [0.676, 4.146, 8.59], [0.982, 5.892, 11.378], [8.3, 8.687, 6.418], [2.06, 7.514, 8.57], [2.782, 2.344, 6.354], [2.828, 8.536, 11.156], [6.246, 7.569, 5.644], [6.214, 5.723, 7.552], [4.815, 9.536, 12.754], [1.232, 9.779, 9.592], [9.998, 6.417, 11.038], [2.756, 3.814, 5.666], [6.211, 10.37, 6.27], [6.927, 3.887, 12.344], [10.495, 1.789, 7.905], [9.468, 9.701, 8.424], [2.093, 6.323, 6.26], [4.251, 1.66, 6.132], [3.921, 9.193, 9.029], [1.275, 2.148, 10.281], [6.028, 8.61, 10.638], [6.706, 8.83, 6.59], [8.045, 3.649, 6.286], [3.152, 9.626, 12.32], [3.862, 2.242, 10.264], [3.29, 5.213, 6.248], [7.241, 10.04, 15.506], [9.552, 7.979, 14.414], [4.794, 6.655, 9.464], [2.596, 2.1, 11.24], [5.531, 4.028, 9.438], [3.378, 6.437, 13.141], [6.175, 7.25, 12.954], [1.117, 7.121, 7.299], [6.766, 2.26, 12.352], [1.428, 1.684, 5.705], [7.371, 4.934, 5.458], [9.78, 4.975, 8.551], [8.775, 0.104, 12.449], [6.162, 5.963, 5.947], [6.855, 2.518, 6.309], [9.676, 9.382, 6.853], [8.59, 4.231, 7.726], [10.389, 1.69, 6.273], [5.21, 8.228, 9.307], [3.717, 4.89, 7.778], [0.492, 8.458, 6.608], [6.176, 8.696, 12.222], [9.258, 5.39, 10.016], [5.348, 2.423, 9.681], [4.068, 4.776, 15.498], [3.77, 9.229, 24.354], [7.157, 0.542, 17.33], [9.93, 3.896, 16.822], [3.408, 0.81, 15.223], [2.021, 2.829, 23.923], [2.022, 8.078, 23.921], [10.149, 2.206, 17.763], [7.273, 6.788, 24.29], [5.778, 1.615, 13.469], [3.77, 5.414, 22.823], [5.521, 8.077, 23.922], [1.614, 5.598, 17.998], [3.246, 2.976, 19.586], [1.262, 2.138, 16.274], [7.196, 0.137, 20.763], [0.275, 0.164, 22.822], [5.87, 1.192, 18.991], [9.682, 9.011, 17.303], [0.269, 3.979, 24.347], [5.52, 9.544, 22.534], [1.876, 4.676, 19.769], [2.032, 1.242, 19.966], [5.042, 7.658, 17.482], [9.824, 9.623, 19.301], [4.719, 2.742, 18.229], [0.276, 5.452, 20.665], [0.272, 6.79, 24.29], [3.772, 1.539, 24.296], [2.022, 4.293, 22.532], [5.477, 9.792, 19.993], [1.209, 7.877, 17.43], [9.023, 9.548, 22.53], [2.023, 1.566, 22.342], [9.024, 6.819, 22.336], [9.021, 2.827, 23.916], [0.272, 9.231, 24.347], [5.467, 5.889, 20.15], [7.268, 3.977, 24.343], [5.518, 1.565, 22.336], [7.272, 1.538, 24.287], [9.128, 6.684, 20.241], [0.909, 5.046, 16.131], [5.521, 6.816, 22.338], [0.777, 2.908, 19.394], [5.519, 2.828, 23.917], [9.02, 4.296, 22.528], [9.027, 1.568, 22.334], [0.271, 5.413, 22.821], [2.024, 6.815, 22.338], [7.271, 0.161, 22.821], [8.362, 8.481, 19.913], [3.771, 3.98, 24.349], [5.186, 5.808, 18.258], [7.27, 5.413, 22.821], [3.771, 0.162, 22.827], [0.389, 0.185, 20.689], [8.502, 1.517, 18.895], [1.683, 7.018, 15.701], [3.369, 1.011, 17.985], [0.357, 7.952, 19.353], [2.024, 9.542, 22.53], [9.022, 8.08, 23.918], [6.073, 3.63, 19.646], [3.771, 6.788, 24.293], [0.272, 1.538, 24.293], [5.519, 4.294, 22.527], [7.382, 5.718, 20.767], [7.272, 9.229, 24.347], [7.22, 4.151, 16.753], [7.004, 7.0, 16.731], [6.12, 9.425, 18.024], [7.476, 9.576, 12.595], [5.386, 0.232, 14.82], [8.136, 5.627, 16.846], [7.122, 2.101, 20.348], [2.241, 0.677, 16.551], [2.753, 0.642, 11.956], [9.098, 0.964, 16.525], [3.083, 8.257, 17.778], [9.314, 9.682, 15.42], [9.896, 6.36, 16.392], [1.345, 9.664, 16.118], [5.204, 4.425, 14.425], [0.906, 0.513, 18.297], [3.598, 5.376, 20.664], [8.622, 5.694, 18.573], [4.711, 8.893, 15.53], [3.725, 0.119, 20.588], [2.538, 4.53, 14.884], [9.778, 10.5, 13.702], [5.725, 1.52, 16.459], [2.405, 9.16, 13.65], [8.158, 5.652, 14.638], [0.252, 5.4, 14.087], [5.178, 7.864, 19.715], [6.554, 5.406, 13.454], [1.968, 5.106, 12.894], [3.265, 7.715, 14.666]]}, "run_times": ["melt and quench of 2 cells with the learned potential PET-MAD, 64 runs (170 atoms): 2,104 to 5,144 s each on 4 vCPUs (AMD EPYC, Intel Xeon).", "r²SCAN relaxation, 128 runs (170 atoms): 124 to 938 s each on 16 vCPUs (AMD EPYC, Intel Xeon).", "HSE06 single point, 3 runs (170 atoms): 432 to 1,078 s each on 16 vCPUs (AMD EPYC, Intel Xeon)."]}